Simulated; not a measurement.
{"series": "The Ni vacancy on NiSi2 (fluorite)", "what_changes": "the face", "about": "These values are gathered from the members' own records, and the series may have further members that aren't given here. A pair of members is compared in the methods that have both. The methods disagree on it if two put it in opposite orders, each by more than any stated margin, and it's otherwise too close to tell if one is within that margin. Signs are counted likewise. A percentage is null where the mean size is within the margin. Agreement between methods doesn't show that they're right.", "quantities": [{"quantity": "its migration barrier in the easiest direction, in eV", "methods_and_checks": ["Plane-wave DFT, on the structures of each member's meta-GGA, which began from a learned potential's search. PBEsol and RPBE are single points. A migration barrier is the highest saddle of the lowest route found on which the defect advances without end, over the lowest form that has the same atoms, which needn't lie on that route. The faces are bare and relaxed, and are ideal cuts unless a note says otherwise. A plane's energy here is the mean of an ideal cut's two sides, so a single face of another plane can be lower. This method missed its lab check. The main method differed from 11 measured barriers of a metal's own adatom, on faces of Al, Cu, Ir, Rh and W, by 22% on average (9 too high), and gave no value for 1 more. Our limit for passing is 20%. Vacancies, formation energies and compounds' faces are unchecked."], "members": [{"member": "(110)", "note": "Its cell has 90 sites. In r²SCAN the Ni vacancy on (110) rests at 0 K as Si vacancy and Si on Ni's site, which is 0.17 eV lower, and its barrier counts from there. In r²SCAN the Ni vacancy on (110) forms for under 0.15 eV, so in equilibrium this face wouldn't stay as it was cut. In r²SCAN the Si adatom on (110) forms for under 0.15 eV, so in equilibrium this face wouldn't stay as it was cut.", "r²SCAN": 1.47, "PBEsol": 1.31, "RPBE": 1.23}, {"member": "(111)", "note": "Its cell has 81 sites. On the potential it also had a lower form that was too wide, deep or tangled to be followed. In r²SCAN the Si adatom on (111) forms for under 0.15 eV, so in equilibrium this face wouldn't stay as it was cut.", "r²SCAN": 1.9, "PBEsol": 1.78, "RPBE": 1.54}, {"member": "(311)", "note": "Its cell has 85 sites. In r²SCAN the Ni vacancy on (311) rests at 0 K as Si vacancy and Si on Ni's site, which is 0.57 eV lower, and its barrier counts from there. The potential's search left paths untried or unsettled that might be lower. On the potential it also had a lower form that was too wide, deep or tangled to be followed. Its lowest form, or one on its route, disturbs atoms half a cell apart, and so feels its own image. A larger cell could change its energies by more than in our tests. A repeat in a wider cell, of 136 sites, gave no result, since even without the defect it has an unstable mode, which may be an error of the k-points or the functional. In r²SCAN the Ni vacancy on (311) forms for under 0.15 eV, so in equilibrium this face wouldn't stay as it was cut. In r²SCAN the Si adatom on (311) forms for under 0.15 eV, so in equilibrium this face wouldn't stay as it was cut. In r²SCAN the Si vacancy on (311) forms for under 0.15 eV, so in equilibrium this face wouldn't stay as it was cut.", "r²SCAN": 1.71, "PBEsol": 1.71, "RPBE": 1.54}, {"member": "(331)", "note": "Its cell has 69 sites. In r²SCAN the Ni vacancy on (331) rests at 0 K as Si vacancy and Si on Ni's site, which is 0.29 eV lower, and its barrier counts from there. The potential's search left paths untried or unsettled that might be lower. In r²SCAN the Ni vacancy on (331) forms for under 0.15 eV, so in equilibrium this face wouldn't stay as it was cut. In r²SCAN the Si adatom on (331) forms for under 0.15 eV, so in equilibrium this face wouldn't stay as it was cut.", "r²SCAN": 1.6, "PBEsol": 1.45, "RPBE": 1.37}], "agreement": {"margin": 0.05, "all methods": {"on_each_member's_sign": {"agree": 4, "disagree": 0}, "on_each_pair's_order": {"agree": 5, "disagree": 0, "too_close_to_tell": 1}}, "PBEsol against r²SCAN": {"on_each_member's_sign": {"agree": 4, "disagree": 0}, "on_each_pair's_order": {"agree": 6, "disagree": 0}, "mean_difference": -0.107, "mean_absolute_difference_as_percent_of_the_mean_size": 6.4, "mean_absolute_difference_in_changes_between_members_as_percent_of_their_mean_size": 36.4}, "RPBE against r²SCAN": {"on_each_member's_sign": {"agree": 4, "disagree": 0}, "on_each_pair's_order": {"agree": 5, "disagree": 0, "too_close_to_tell": 1}, "mean_difference": -0.25, "mean_absolute_difference_as_percent_of_the_mean_size": 15.0, "mean_absolute_difference_in_changes_between_members_as_percent_of_their_mean_size": 41.4}}}, {"quantity": "its activation energy in the easiest direction, with its effective formation from the bulk at the exact composition, in eV", "methods_and_checks": ["Plane-wave DFT, on the structures of each member's meta-GGA, which began from a learned potential's search. PBEsol and RPBE are single points. A migration barrier is the highest saddle of the lowest route found on which the defect advances without end, over the lowest form that has the same atoms, which needn't lie on that route. The faces are bare and relaxed, and are ideal cuts unless a note says otherwise. A plane's energy here is the mean of an ideal cut's two sides, so a single face of another plane can be lower. This method missed its lab check. The main method differed from 11 measured barriers of a metal's own adatom, on faces of Al, Cu, Ir, Rh and W, by 22% on average (9 too high), and gave no value for 1 more. Our limit for passing is 20%. Vacancies, formation energies and compounds' faces are unchecked."], "members": [{"member": "(110)", "note": "Its cell has 90 sites. In r²SCAN the Ni vacancy on (110) rests at 0 K as Si vacancy and Si on Ni's site, which is 0.17 eV lower, and its barrier counts from there. In r²SCAN the Ni vacancy on (110) forms for under 0.15 eV, so in equilibrium this face wouldn't stay as it was cut. In r²SCAN the Si adatom on (110) forms for under 0.15 eV, so in equilibrium this face wouldn't stay as it was cut.", "PBEsol": 1.5}, {"member": "(111)", "note": "Its cell has 81 sites. On the potential it also had a lower form that was too wide, deep or tangled to be followed. In r²SCAN the Si adatom on (111) forms for under 0.15 eV, so in equilibrium this face wouldn't stay as it was cut.", "r²SCAN": 2.54, "PBEsol": 2.69, "RPBE": 2.3}, {"member": "(331)", "note": "Its cell has 69 sites. In r²SCAN the Ni vacancy on (331) rests at 0 K as Si vacancy and Si on Ni's site, which is 0.29 eV lower, and its barrier counts from there. The potential's search left paths untried or unsettled that might be lower. In r²SCAN the Ni vacancy on (331) forms for under 0.15 eV, so in equilibrium this face wouldn't stay as it was cut. In r²SCAN the Si adatom on (331) forms for under 0.15 eV, so in equilibrium this face wouldn't stay as it was cut.", "PBEsol": 1.63}]}]}